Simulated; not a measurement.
{"material": "TiN(001) on Mo₂C(101) (ζ-Fe₂N structure)", "family": "metal films on conducting carbides and nitrides", "design": {"metal": "TiN(001)", "substrate": "Mo2C(101)"}, "interface": "TiN(001) on Mo₂C(101) (ζ-Fe₂N structure)", "metal_structure": "rock salt", "model": "A clean film on a clean face, at 0 K. It is strained to a common cell with at least six of its atoms to a layer, and never to a smaller one or a multiple of that, even where the two lattices match, so it usually meets the face at many different sites. The work of adhesion is the work to part them, or twice the metal's surface energy if that is less. The contact angle follows from it by the Young–Dupré equation.", "method": "r²SCAN+rVV10 with PAW, in the DFT code. The learned potential PET-MAD searched for the face's reconstruction and the film's placing, and DFT relaxed the lowest that it found, with the ceramic's lower half held and the film's outer layers rigid. There is no dipole correction. The search had left different reconstructions on the slab's top and its underside, and the film was laid on each. The first is the top's, and the second is the underside's, copied to the top. The work is counted from the more stable interface, which is the first, to the lower of the two bare slabs and of the two free films. The structures, the distances and the work before the sides relax are that interface's. The ceramic's surface energy is that of a slab with the lower of those two reconstructions on both sides, by r²SCAN+rVV10, with its own PAW datasets and a smooth cutoff centred on 450 eV. The metal's surface energy is for the film's own strain, by r²SCAN+rVV10, with its own PAW datasets and a smooth cutoff centred on 510 eV. The crystal was strained in the plane as the film is, and its planes' spacing was relaxed. A slab of eight such planes, with one cell in the plane and so no room to reconstruct, was relaxed, and counted from that crystal. With no strain that method gives 1.77 J/m², against 1.78 at 450 eV in the DFT code. Each material's crystal and the ceramic's surface energy were calculated once beforehand, and aren't among this design's timed runs. The crystals are from the DFT code.", "check_against_measurements": {"summary": "The work of adhesion was compared with published wetting, mostly read at second hand (Samsonov 1980, Xiao 1996, Nicholas 1998, Frage 2002, and others). Nearly all is of liquid drops, whose works were divided by 0.78, the median ratio of the liquids' measured tensions to the calculated surface energies. Only six pairs on these crystals were scored, too few for a verdict. Changes between Ag, Cu, Co and Ni on TiN were 0.89 J/m² off, against 1.68 for predicting none. The one change of substrate was 2.7 J/m² off, against a single doubtful angle for Co on ZrN, so the least change is supported only for a change of metal. On TiN and TiC, Ag, Cu, Co and Sn came out 0.5 to 1.2 J/m² too high. Pairs that reacted in the laboratory or were disputed were left out, though some are allowed here, such as Co on TiC. The angle was not scored, and the height is unchecked. Those six are all on the rock salt structure. Two that were found later, Cu on Mo₂C and Ag on Ti₂SnC, were missed by 0.1 and 0.2 J/m². The second was calculated to wet fully, so its value is just twice silver's surface energy. The other structures are unchecked, as are films of Sb, Bi and compounds.", "properties": {"work of adhesion": {"bar": "missed, with an error in a change of 1.30 J/m² where at most 0.45 was allowed, on 4 independent changes where 8 were needed", "least_change_taken_as_resolved": "1.5 J/m²"}}}, "warnings": ["The film is perfectly ordered, and none of its elements is let gather at a face. Its contact angle is only formal."], "caution": "Some of these results are doubtful; see the notes after them.", "work_of_adhesion_J_per_m2": 2.86, "work_to_part_J_per_m2": 2.86, "work_to_part_before_sides_relax_J_per_m2": 4.71, "work_to_part_by_PET_MAD_J_per_m2": null, "given_back_as_sides_relax_J_per_m2": null, "contact_angle_degrees": 42, "metal_surface_energy_J_per_m2": 1.64, "ceramic_surface_energy_mean_of_both_faces_J_per_m2": 3.02, "first_layer_above_highest_ceramic_atom_angstrom": 1.93, "first_layer_to_nearest_ceramic_atom": {"N–Mo": {"least_angstrom": 2.08, "mean_angstrom": 2.41, "film_atoms": 10, "film_atoms_near_the_least": 8, "near_means_within_angstrom": 0.35}, "N–C": {"least_angstrom": 2.46, "mean_angstrom": 2.95, "film_atoms": 10, "film_atoms_near_the_least": 3, "near_means_within_angstrom": 0.35}, "Ti–Mo": {"least_angstrom": 2.71, "mean_angstrom": 2.82, "film_atoms": 10, "film_atoms_near_the_least": 10, "near_means_within_angstrom": 0.35}, "Ti–C": {"least_angstrom": 2.13, "mean_angstrom": 2.85, "film_atoms": 10, "film_atoms_near_the_least": 4, "near_means_within_angstrom": 0.35}}, "in_the_top_angstrom_of_a_cell_of_the_bare_face": "2 C and 4 Mo, for the reconstruction under the film", "area_angstrom2": 84.8, "film_principal_strains": [0.0108, -0.0602], "angle_as_laid_between_film_shortest_in_plane_bond_and_face_shortest_repeat_degrees": 42.9, "k_mesh": [4, 2, 1], "crystals": ["Mo₂C is indexed in Pbcn, with a = 4.718 Å, b = 6.040 Å, c = 5.197 Å, as DFT relaxed it. It started from the Materials Project's entry mp-1552, which PET-MAD relaxed first."], "structure_relaxed_by_PET_MAD": {"cell_angstrom": [[0.0, 6.04, 0.0], [-14.039, 0.0, 0.0], [0.0, 0.0, 28.496]], "elements": ["Mo", "Mo", "Mo", "Mo", "C", "C", "C", "C", "Mo", "Mo", "Mo", "Mo", "Mo", "Mo", "Mo", "Mo", "C", "C", "C", "C", "Mo", "Mo", "Mo", "Mo", "Mo", "Mo", "Mo", "Mo", "C", "C", "C", "C", "Mo", "Mo", "Mo", "Mo", "Mo", "Mo", "Mo", "Mo", "C", "C", "C", "C", "Mo", "Mo", "Mo", "Mo", "Mo", "Mo", "Mo", "Mo", "C", "C", "C", "C", "Mo", "Mo", "Mo", "Mo", "Mo", "Mo", "Mo", "Mo", "C", "C", "C", "C", "Mo", "Mo", "Mo", "Mo", "Ti", "Ti", "Ti", "Ti", "Ti", "Ti", "Ti", "Ti", "Ti", "Ti", "N", "N", "N", "N", "N", "N", "N", "N", "N", "N", "Ti", "Ti", "Ti", "Ti", "Ti", "Ti", "Ti", "Ti", "Ti", "Ti", "N", "N", "N", "N", "N", "N", "N", "N", "N", "N", "Ti", "Ti", "Ti", "Ti", "Ti", "Ti", "Ti", "Ti", "Ti", "Ti", "N", "N", "N", "N", "N", "N", "N", "N", "N", "N", "Ti", "Ti", "Ti", "Ti", "Ti", "Ti", "Ti", "Ti", "Ti", "Ti", "N", "N", "N", "N", "N", "N", "N", "N", "N", "N"], "positions_angstrom": [[-6.094, 3.778, 5.5], [-13.114, 3.778, 5.5], [-6.236, 0.759, 5.655], [-13.255, 0.759, 5.655], [-1.283, 0.702, 5.688], [-8.303, 0.702, 5.688], [-4.729, 2.273, 5.515], [-11.748, 2.273, 5.515], [-3.352, 0.756, 6.053], [-10.371, 0.756, 6.053], [-3.399, 3.776, 6.266], [-10.419, 3.776, 6.266], [-1.224, 2.31, 7.119], [-8.244, 2.31, 7.119], [-1.192, 5.34, 7.238], [-8.212, 5.34, 7.238], [-4.725, 5.299, 5.513], [-11.745, 5.299, 5.513], [-6.771, 3.784, 7.381], [-13.79, 3.784, 7.381], [-5.303, 5.31, 7.677], [-12.323, 5.31, 7.677], [-5.309, 2.242, 7.677], [-12.329, 2.242, 7.677], [-3.107, 3.813, 8.815], [-10.127, 3.813, 8.815], [-3.076, 0.716, 8.804], [-10.096, 0.716, 8.804], [-5.149, 0.739, 9.147], [-12.168, 0.739, 9.147], [-1.639, 2.281, 9.147], [-8.659, 2.281, 9.147], [-0.207, 0.736, 9.407], [-7.227, 0.736, 9.407], [-0.174, 3.756, 9.443], [-7.194, 3.756, 9.443], [-4.994, 2.28, 10.626], [-12.007, 2.325, 10.508], [-4.968, 5.318, 10.657], [-12.009, 5.307, 10.595], [-0.066, 5.296, 10.889], [-7.062, 5.287, 10.888], [-3.553, 3.772, 10.976], [-10.553, 3.79, 10.878], [-2.138, 5.308, 11.219], [-9.135, 5.32, 11.134], [-2.11, 2.252, 11.208], [-9.122, 2.274, 11.168], [-6.932, 3.759, 12.346], [-13.974, 3.748, 12.32], [-6.919, 0.719, 12.404], [-13.952, 0.735, 12.393], [-1.963, 0.75, 12.772], [-8.979, 0.768, 12.676], [-5.454, 2.252, 12.665], [-12.487, 2.27, 12.46], [-4.026, 0.721, 13.008], [-11.056, 0.745, 12.786], [-3.961, 3.698, 13.032], [-11.0, 3.742, 12.898], [-1.569, 2.21, 14.285], [-9.031, 2.243, 14.217], [-1.796, 5.289, 14.266], [-8.966, 5.358, 14.204], [-3.933, 5.245, 14.414], [-10.929, 5.324, 14.286], [-0.228, 3.775, 14.38], [-7.592, 3.777, 14.334], [-6.023, 5.274, 14.517], [-12.883, 5.327, 14.431], [-6.235, 2.24, 14.63], [-12.766, 2.276, 14.497], [-13.876, 6.784, 16.523], [-10.93, 6.747, 16.072], [-8.057, 6.781, 16.444], [-5.279, 6.771, 16.782], [-16.66, 6.776, 16.549], [-13.875, 9.802, 16.528], [-10.929, 9.858, 16.073], [-8.049, 9.802, 16.425], [-5.265, 9.808, 16.79], [-16.668, 9.808, 16.635], [-12.362, 8.299, 16.538], [-9.512, 8.305, 16.355], [-6.687, 8.292, 16.689], [-3.963, 8.288, 16.665], [-15.27, 8.285, 16.55], [-12.418, 5.271, 16.546], [-9.466, 5.268, 16.462], [-6.653, 5.269, 16.619], [-3.938, 5.275, 16.892], [-15.279, 5.276, 16.546], [-15.168, 8.287, 18.759], [-12.342, 8.296, 18.633], [-9.574, 8.295, 18.713], [-6.776, 8.291, 18.78], [-3.932, 8.29, 18.816], [-15.169, 5.28, 18.764], [-12.346, 5.277, 18.692], [-9.571, 5.277, 18.711], [-6.776, 5.276, 18.788], [-3.931, 5.275, 18.865], [-13.76, 6.785, 18.677], [-10.954, 6.783, 18.643], [-8.167, 6.784, 18.666], [-5.359, 6.783, 18.804], [-16.562, 6.788, 18.738], [-13.763, 9.804, 18.677], [-10.954, 9.808, 18.653], [-8.165, 9.804, 18.662], [-5.359, 9.8, 18.805], [-16.561, 9.797, 18.75], [-13.768, 6.783, 20.884], [-10.96, 6.783, 20.884], [-8.152, 6.783, 20.884], [-5.344, 6.783, 20.884], [-16.576, 6.783, 20.884], [-13.768, 9.803, 20.884], [-10.96, 9.803, 20.884], [-8.152, 9.803, 20.884], [-5.344, 9.803, 20.884], [-16.576, 9.803, 20.884], [-12.364, 8.293, 20.884], [-9.556, 8.293, 20.884], [-6.748, 8.293, 20.884], [-3.94, 8.293, 20.884], [-15.172, 8.293, 20.884], [-12.364, 5.273, 20.884], [-9.556, 5.273, 20.884], [-6.748, 5.273, 20.884], [-3.94, 5.273, 20.884], [-15.172, 5.273, 20.884], [-15.172, 8.293, 22.996], [-12.364, 8.293, 22.996], [-9.556, 8.293, 22.996], [-6.748, 8.293, 22.996], [-3.94, 8.293, 22.996], [-15.172, 5.273, 22.996], [-12.364, 5.273, 22.996], [-9.556, 5.273, 22.996], [-6.748, 5.273, 22.996], [-3.94, 5.273, 22.996], [-13.768, 6.783, 22.996], [-10.96, 6.783, 22.996], [-8.152, 6.783, 22.996], [-5.344, 6.783, 22.996], [-16.576, 6.783, 22.996], [-13.768, 9.803, 22.996], [-10.96, 9.803, 22.996], [-8.152, 9.803, 22.996], [-5.344, 9.803, 22.996], [-16.576, 9.803, 22.996]]}, "structure_relaxed_by_DFT": {"cell_angstrom": [[0.0, 6.04, 0.0], [-14.039, 0.0, 0.0], [0.0, 0.0, 28.496]], "elements": ["Mo", "Mo", "Mo", "Mo", "C", "C", "C", "C", "Mo", "Mo", "Mo", "Mo", "Mo", "Mo", "Mo", "Mo", "C", "C", "C", "C", "Mo", "Mo", "Mo", "Mo", "Mo", "Mo", "Mo", "Mo", "C", "C", "C", "C", "Mo", "Mo", "Mo", "Mo", "Mo", "Mo", "Mo", "Mo", "C", "C", "C", "C", "Mo", "Mo", "Mo", "Mo", "Mo", "Mo", "Mo", "Mo", "C", "C", "C", "C", "Mo", "Mo", "Mo", "Mo", "Mo", "Mo", "Mo", "Mo", "C", "C", "C", "C", "Mo", "Mo", "Mo", "Mo", "Ti", "Ti", "Ti", "Ti", "Ti", "Ti", "Ti", "Ti", "Ti", "Ti", "N", "N", "N", "N", "N", "N", "N", "N", "N", "N", "Ti", "Ti", "Ti", "Ti", "Ti", "Ti", "Ti", "Ti", "Ti", "Ti", "N", "N", "N", "N", "N", "N", "N", "N", "N", "N", "Ti", "Ti", "Ti", "Ti", "Ti", "Ti", "Ti", "Ti", "Ti", "Ti", "N", "N", "N", "N", "N", "N", "N", "N", "N", "N", "Ti", "Ti", "Ti", "Ti", "Ti", "Ti", "Ti", "Ti", "Ti", "Ti", "N", "N", "N", "N", "N", "N", "N", "N", "N", "N"], "positions_angstrom": [[-6.094, 3.778, 5.5], [-13.114, 3.778, 5.5], [-6.236, 0.759, 5.655], [-13.255, 0.759, 5.655], [-1.283, 0.702, 5.688], [-8.303, 0.702, 5.688], [-4.729, 2.273, 5.515], [-11.748, 2.273, 5.515], [-3.352, 0.756, 6.053], [-10.371, 0.756, 6.053], [-3.399, 3.776, 6.266], [-10.419, 3.776, 6.266], [-1.224, 2.31, 7.119], [-8.244, 2.31, 7.119], [-1.192, 5.34, 7.238], [-8.212, 5.34, 7.238], [-4.725, 5.299, 5.513], [-11.745, 5.299, 5.513], [-6.771, 3.784, 7.381], [-13.79, 3.784, 7.381], [-5.303, 5.31, 7.677], [-12.323, 5.31, 7.677], [-5.309, 2.242, 7.677], [-12.329, 2.242, 7.677], [-3.107, 3.813, 8.815], [-10.127, 3.813, 8.815], [-3.076, 0.716, 8.804], [-10.096, 0.716, 8.804], [-5.149, 0.739, 9.147], [-12.168, 0.739, 9.147], [-1.639, 2.281, 9.147], [-8.659, 2.281, 9.147], [-0.207, 0.736, 9.407], [-7.227, 0.736, 9.407], [-0.174, 3.756, 9.443], [-7.194, 3.756, 9.443], [-5.035, 2.32, 10.616], [-12.023, 2.343, 10.49], [-4.968, 5.324, 10.651], [-12.025, 5.316, 10.606], [-0.072, 5.305, 10.886], [-7.056, 5.279, 10.869], [-3.564, 3.765, 10.999], [-10.561, 3.792, 10.87], [-2.147, 5.317, 11.201], [-9.138, 5.314, 11.139], [-2.111, 2.253, 11.203], [-9.116, 2.275, 11.156], [-6.97, 3.776, 12.348], [-13.974, 3.748, 12.317], [-6.924, 0.721, 12.349], [-13.954, 0.747, 12.39], [-1.977, 0.747, 12.749], [-8.977, 0.785, 12.675], [-5.492, 2.266, 12.648], [-12.493, 2.281, 12.444], [-4.039, 0.713, 12.976], [-11.066, 0.729, 12.742], [-3.961, 3.654, 13.064], [-11.013, 3.775, 12.884], [-1.55, 2.202, 14.264], [-9.172, 2.268, 14.23], [-1.812, 5.291, 14.237], [-8.961, 5.364, 14.152], [-3.97, 5.281, 14.359], [-10.911, 5.364, 14.306], [-0.209, 3.762, 14.345], [-7.669, 3.735, 14.316], [-6.06, 5.266, 14.483], [-12.869, 5.32, 14.411], [-6.308, 2.225, 14.589], [-12.715, 2.273, 14.495], [-13.851, 6.761, 16.482], [-10.906, 6.71, 16.118], [-8.055, 6.754, 16.433], [-5.248, 6.745, 16.687], [-16.628, 6.752, 16.55], [-13.85, 9.774, 16.471], [-10.922, 9.842, 16.152], [-8.042, 9.798, 16.414], [-5.237, 9.77, 16.681], [-16.636, 9.771, 16.602], [-12.334, 8.272, 16.54], [-9.508, 8.286, 16.395], [-6.668, 8.266, 16.659], [-3.926, 8.258, 16.615], [-15.242, 8.256, 16.53], [-12.406, 5.257, 16.547], [-9.457, 5.25, 16.499], [-6.642, 5.249, 16.6], [-3.916, 5.248, 16.815], [-15.25, 5.256, 16.539], [-15.149, 8.268, 18.683], [-12.329, 8.276, 18.562], [-9.546, 8.275, 18.614], [-6.748, 8.271, 18.688], [-3.915, 8.264, 18.73], [-15.149, 5.253, 18.687], [-12.338, 5.256, 18.634], [-9.541, 5.256, 18.662], [-6.744, 5.252, 18.701], [-3.908, 5.252, 18.791], [-13.746, 6.765, 18.635], [-10.934, 6.762, 18.595], [-8.142, 6.763, 18.622], [-5.333, 6.76, 18.737], [-16.544, 6.765, 18.696], [-13.748, 9.78, 18.647], [-10.935, 9.788, 18.584], [-8.142, 9.784, 18.641], [-5.333, 9.779, 18.732], [-16.544, 9.776, 18.698], [-13.749, 6.763, 20.825], [-10.941, 6.763, 20.825], [-8.133, 6.763, 20.825], [-5.325, 6.763, 20.825], [-16.557, 6.763, 20.825], [-13.749, 9.783, 20.825], [-10.941, 9.783, 20.825], [-8.133, 9.783, 20.825], [-5.325, 9.783, 20.825], [-16.557, 9.783, 20.825], [-12.345, 8.273, 20.825], [-9.537, 8.273, 20.825], [-6.729, 8.273, 20.825], [-3.921, 8.273, 20.825], [-15.153, 8.273, 20.825], [-12.345, 5.253, 20.825], [-9.537, 5.253, 20.825], [-6.729, 5.253, 20.825], [-3.921, 5.253, 20.825], [-15.153, 5.253, 20.825], [-15.153, 8.273, 22.937], [-12.345, 8.273, 22.937], [-9.537, 8.273, 22.937], [-6.729, 8.273, 22.937], [-3.921, 8.273, 22.937], [-15.153, 5.253, 22.937], [-12.345, 5.253, 22.937], [-9.537, 5.253, 22.937], [-6.729, 5.253, 22.937], [-3.921, 5.253, 22.937], [-13.749, 6.763, 22.937], [-10.941, 6.763, 22.937], [-8.133, 6.763, 22.937], [-5.325, 6.763, 22.937], [-16.557, 6.763, 22.937], [-13.749, 9.783, 22.937], [-10.941, 9.783, 22.937], [-8.133, 9.783, 22.937], [-5.325, 9.783, 22.937], [-16.557, 9.783, 22.937]]}, "notes_on_the_results": {"warnings": ["The film lies on a reconstruction that, when bare, is 0.17 J/m² above the other. The work to part assumes that the face has time to rebuild as it's bared, and would be 3.03 J/m² if it hadn't. A film that is laid cold may stay on the lower reconstruction, where it takes 2.67 J/m² to part.", "The face's reconstructions come from short searches, so the film or the bare face may prefer yet another.", "To fit the cell, the film's area is reduced by over 5%. The metal's surface energy is that strained film's. The comparison with measurements used unstrained ones, so it doesn't test this one.", "The work to part, the contact angle and any cap on the work of adhesion are the strained film's too. A thick film or a drop would shed the strain, and its values would need a less strained cell."], "why_null": "work_to_part_by_PET_MAD_J_per_m2 and given_back_as_sides_relax_J_per_m2 weren't calculated for the slabs that give the work to part."}, "run_times": ["search of a film's placings with PET-MAD (152 atoms): 120 s on 16 vCPUs (AMD EPYC).", "r²SCAN+rVV10 relaxation of a slab, 5 runs (72 to 152 atoms): 39 to 677 s each on 16 vCPUs (AMD EPYC, Intel Xeon).", "r²SCAN+rVV10 single point of a bare slab, 2 runs (72 atoms): 34 to 38 s each on 16 vCPUs (AMD EPYC).", "r²SCAN+rVV10 single point of a bare film in the DFT code, 2 runs (80 atoms): 44 to 97 s each on 16 vCPUs (Intel Xeon).", "r²SCAN+rVV10 single point of a joined cell, 2 runs (152 atoms): 98 to 259 s each on 16 vCPUs (AMD EPYC, Intel Xeon).", "search of a film's placings with PET-MAD (152 atoms): 195 s on 16 vCPUs (AMD EPYC).", "r²SCAN+rVV10 relaxation of a joined cell (152 atoms): 652 s on 16 vCPUs (Intel Xeon).", "r²SCAN+rVV10 relaxation of a bare slab, 2 runs (72 atoms): 259 to 283 s each on 16 vCPUs (AMD EPYC, Intel Xeon).", "r²SCAN+rVV10 relaxation of a bare film in the DFT code, 2 runs (80 atoms): 206 to 542 s each on 16 vCPUs (AMD EPYC, Intel Xeon).", "r²SCAN+rVV10 relaxation of a metal's crystal and slab, 2 runs (16 atoms): 66 to 81 s each on 16 vCPUs (Intel Xeon)."]}